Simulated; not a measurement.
{"formula": "Nb2Pd3Cu", "space_group": "P4/mmm", "property": "electric field gradients and quadrupole couplings", "method": {"name": "r²SCAN", "program": "our DFT code", "known_error": "In our tests on 74 crystals, 83 quadrupole couplings of various elements lay typically 10% from the measured ones, and within 25% four times in five, though small ones can be far off."}, "notes": ["The gradients are for atoms at rest. Vzz is the tensor's principal value of largest size. A coupling is the size of eQVzz/h, for the isotope's tabulated quadrupole moment Q (Stone, IAEA, INDC(NDS)-0833, 2021). A site's number counts its element's sites in the structure's order."], "caution": "Some of these results are doubtful; see the notes after them.", "values": {"sites": {"Nb": {"Vzz_1e21_V_per_m2": -0.94, "asymmetry": 0.0, "isotope": "93Nb", "quadrupole_coupling_size_MHz": 7.3, "highest_NQR_line_MHz": 1.22}, "Pd1": {"Vzz_1e21_V_per_m2": -2.78, "asymmetry": 0.0, "isotope": "105Pd", "quadrupole_coupling_size_MHz": 44.3, "highest_NQR_line_MHz": 13.3}, "Pd2": {"Vzz_1e21_V_per_m2": 1.93, "asymmetry": 0.0, "isotope": "105Pd", "quadrupole_coupling_size_MHz": 30.8, "highest_NQR_line_MHz": 9.24}, "Cu": {"Vzz_1e21_V_per_m2": 0.12, "asymmetry": 0.0, "Vzz_axis": "along c", "isotope": "63Cu", "quadrupole_coupling_size_MHz": 0.647, "highest_NQR_line_MHz": 0.324}}}, "structure": {"cell": {"a": 2.823, "c": 11.423}, "sites": [["Nb", "2g", 0, 0, 0.1781], ["Pd", "1c", 0.5, 0.5, 0], ["Pd", "2h", 0.5, 0.5, 0.3501], ["Cu", "1b", 0, 0, 0.5]], "relaxed_in": "r²SCAN", "starting_structure": "a calculated one from the Alexandria database"}, "ground_state": {"method": "r²SCAN", "program": "our DFT code", "energy_above_hull_meV_per_atom": 69, "magnetic_order": "none"}, "notes_on_the_results": {"notes": ["At Cu, a coarser mesh of k-points changes the gradient by 20%.", "By Löwdin's projections, Cu's d orbitals hold 9.78 electrons, and dxy + dx²−y² − (dxz + dyz)/2 − dz² is +0.01, with z along the axis of Vzz. These counts move charge from anions to cations, so they compare only between sites with like neighbours, and to about 0.03 electron. A positive imbalance makes Vzz more positive, but uneven p orbitals, which aren't counted, often outweigh it.", "The gradient at Pd1 and Pd2 is what is left of large parts that cancel. In our repeats of gradients over 0.3 × 10²¹ V/m² that passed our other checks, our DFT code's and VASP's sizes differed by over a quarter at 3 of 36 sites of Pd and 12 of 55 of Pt.", "At Nb, Pd1 and Pd2, a coarser mesh of k-points may change the gradient by up to a quarter, or by 0.04 × 10²¹ V/m² where it is small."]}, "run_times": {"this_property": ["Our DFT code, r²SCAN single point with electric field gradients (6 atoms, 4,410 k-points): 16 s on 16 vCPUs (AMD EPYC).", "Our DFT code, r²SCAN single point with electric field gradients (6 atoms, 1,936 k-points): 28 s on 4 vCPUs (AMD EPYC).", "Our DFT code, r²SCAN single point (6 atoms, 972 k-points): 21 s on 4 vCPUs (AMD EPYC).", "Together these used 7.5 vCPU-minutes."]}}